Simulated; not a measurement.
{"formula": "Ti2PtCu", "space_group": "P2_1/m", "property": "magnetic moments under pressure", "method": {"name": "r²SCAN, from cells of slightly less and more volume with the shape and atoms relaxed, at 0 K", "program": "dft", "known_error": "In our tests of r²SCAN on three strongly magnetic metals, the net moment's fall with pressure was within 12% of the measured one in two of them, but three times too small in YFe₂, and in 29 crystals whose d ln m/d ln V was 1 or more, another meta-GGA found no magnetic order in half, and typically differed by a factor of two in the rest."}, "notes": ["The values leave out spin–orbit coupling.", "The remaining notes are on the crystal's structure and ground state.", "r²SCAN can give a metal moments that are too large, or that the real one lacks, and can choose the wrong order."], "structure": {"cell": {"a": 4.841, "b": 4.485, "c": 5.466, "beta": 92.89}, "sites": [["Ti", "2e", 0.187, 0.25, 0.4814], ["Ti", "2e", 0.2015, 0.25, 0.9771], ["Pt", "2e", 0.679, 0.25, 0.7564], ["Cu", "2e", 0.6665, 0.25, 0.2554]], "relaxed_in": "r²SCAN", "starting_structure": "a calculated one from the Alexandria database"}, "values": {"log_moment_slope_with_log_volume": 1.77, "hydrostatic_bulk_modulus_GPa": 161}, "ground_state": {"method": "r²SCAN", "program": "dft", "energy_above_hull_meV_per_atom": 37, "magnetic_order": "antiferromagnetic"}, "notes_on_the_results": {"notes": ["With 2% less and more volume (steps of 0.02 in ln V), and the shape and atoms relaxed, in the same magnetic order, the pressure changes by +3.37 and −3.07 GPa, which is a bulk modulus of 161 GPa. Each 1% of volume changes a by 0.31%, b by 0.24% and c by 0.45%, and the angles too.", "The integral of the spin density's size, which is 0.33 μB per atom, changes by −3.61% when squeezed and by +3.45% when stretched, so d ln m/d ln V is 1.77."]}, "run_times": {"this_property": ["r²SCAN relaxation in a fixed cell, 9 runs (16 atoms, 384 k-points, spin-polarised): from 89 s (3 steps) to 2.9 min (4 steps) on 16 vCPUs (Intel Xeon), summing to 17 min."]}}